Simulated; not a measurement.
{"formula": "Pt6Cu2In", "space_group": "P4_2/mnm", "property": "Bader charges", "method": {"name": "r²SCAN, with Bader's analysis of the density", "program": "our DFT code", "known_error": "In our tests on over 100 crystals, our DFT code's and VASP's mean charges of an element differed by 0.01 e in the median, and by about 0.3 e at most, in perchlorates, where our DFT code's match a calculation with all the electrons."}, "notes": ["Sites are numbered by element in the order of the structure's list, and are given only where an element's atoms differ by 0.05 e or more.", "A Bader charge is not an oxidation state: in a salt it's usually smaller, and in an alloy it also counts how the atoms share the space.", "Our own script averages the atoms' charges, and gives any maximum of the density on a bond between two like atoms of a non-metal or metalloid to those atoms.", "Electrons between the atoms, as in an electride, count as an atom's unless the density has a maximum there.", "The values leave out spin–orbit coupling."], "values": {"mean_charges_e": {"Pt": -0.3, "Cu": 0.39, "In": 1.04}, "charges_of_unlike_sites_e": {"Pt1": -0.38, "Pt2": -0.27}, "mean_basin_volumes_Å3": {"Pt": 16.7, "Cu": 10.6, "In": 13.0}}, "structure": {"cell": {"a": 8.305, "c": 3.904}, "sites": [["Pt", "4f", 0.3353, 0.3353, 0], ["Pt", "8i", 0, 0.3316, 0], ["Cu", "4g", 0.3254, 0.6746, 0], ["In", "2a", 0, 0, 0]], "relaxed_in": "r²SCAN", "starting_structure": "a calculated one from the Alexandria database"}, "ground_state": {"method": "r²SCAN", "program": "our DFT code", "energy_above_hull_meV_per_atom": 37, "magnetic_order": "none"}, "run_times": {"this_property": ["Our DFT code, r²SCAN single point with Bader charges (18 atoms, 350 k-points): 13 s on 16 vCPUs (AMD EPYC)."]}}